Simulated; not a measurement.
{"formula": "GaAlP2", "space_group": "P-4m2", "property": "point defect", "of": {"defect": "Ga on Al's site"}, "method": {"name": "HSE06 supercell at one k-point, with the atoms held where r²SCAN left them after a search in PBEsol, and corrected for its size", "program": "VASP 6.6.1, with our DFT code for the band gap and the permittivities, and pydefect 0.10.1 for the correction", "known_error": "This sort of defect wasn't checked systematically, but donors' levels deeper than 0.1 eV were 0.3 eV from measured ones on average, and anion vacancies' 0.5 eV."}, "notes": ["Charges from +2 to −2 were calculated, in a supercell of 48 atoms whose images lie 10.2 Å apart. There, at one mean-value k-point, away from Γ, VASP relaxed 13 defect structures with PBEsol, and then, with r²SCAN, the best at each charge that the defect held. A relaxation stops, often at its first step in the second functional, once it is predicted to gain under 4 meV more in the first or 8 meV in the second, and that gain is counted. One that runs out of steps may have up to 50 meV left. The size correction (after Kumagai and Oba) uses a static permittivity of 10.4 to 10.5 by axis.", "VASP then ran HSE06 on one of the defect's structures and on the perfect cell, with the atoms held. Those are the states that were stable in r²SCAN or might become so, and the hybrid hasn't tested any other charge. The valence-band top is the perfect cell's highest level, moved by r²SCAN's step from its k-point to the true top, and the gap of 2.3 eV is HSE06's by our DFT code.", "An electron that might trap itself beside it wasn't sought. Only the nearest neighbours are listed, so longer bonds may be left out.", "The remaining notes are on the crystal's structure and ground state.", "The gap in r²SCAN is typically 20 to 30% too narrow, by our tests."], "caution": "Some of these results are doubtful; see the notes after them.", "structure": {"cell": {"a": 3.867, "c": 5.464}, "sites": [["Ga", "1a", 0, 0, 0], ["Al", "1c", 0.5, 0.5, 0.5], ["P", "2g", 0, 0.5, 0.2501]], "relaxed_in": "r²SCAN", "starting_structure": "a calculated one from the Materials Project"}, "values": {"host_band_gap_eV": 2.29, "stable_charges": [0], "transition_levels": []}, "ground_state": {"method": "r²SCAN", "program": "our DFT code", "energy_above_hull_meV_per_atom": 4, "magnetic_order": "none"}, "notes_on_the_results": {"notes": ["The defect is neutral at every Fermi level, with no level found in the gap. No positive state was found to be stable in the gap. No negative state was found to be stable in the gap.", "Counting from the valence-band top, the study from r²SCAN's energies, in the same gap, has no level in the gap.", "At a charge of 0, it has 4 P at 2.37 Å, where Al had 4 P at 2.37 Å.", "Another form of this crystal is 1 meV per atom lower, so this one may be unstable to a distortion that this supercell can't hold."]}, "run_times": {"this_property": ["Our DFT code, r²SCAN single point (4 atoms, 108 k-points): 3 s on 4 vCPUs (AMD EPYC 9R45).", "Our DFT code, HSE06 single point with band energies (4 atoms, 108 k-points, bands at 1 k-point): 12 s on 16 vCPUs (Intel Xeon).", "Our DFT code, r²SCAN single point with band energies (4 atoms, 216 k-points, bands at 4 k-points): 5 s on 4 vCPUs (Intel Xeon 6975P-C).", "Our DFT code, r²SCAN DFPT Γ-point phonons, permittivity and Born charges with their ground state (4 atoms, 245 k-points, 700-point k-mesh for the density and further k-points of its own for the field's response): 22 s on 4 vCPUs (Intel Xeon 6975P-C).", "pydefect, finite-size charge corrections, 13 runs: 1 to 3 s each on 4 vCPUs (AMD EPYC), summing to 31 s.", "Its runs, timed or not, include those on the perfect crystal, and the semilocal search for the defect's structures."]}}